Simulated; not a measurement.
{"formula": "Ca5Sn3", "space_group": "I4/mcm", "property": "plasma frequency and Fermi velocity", "method": {"name": "r²SCAN", "program": "The DFT code and BoltzTraP2 26.3.1", "known_error": "In our tests on 28 metals, its plasma frequencies missed the measured ones by 13% in the median and were mostly too high, most of all in the magnets Fe and FeSn, at 1.7 and 2.6 times the measured."}, "notes": ["BoltzTraP2 interpolated the bands from 5832 irreducible k-points. The sums over the Fermi surface are at 300 K, without spin–orbit coupling. The plasma frequency is Drude's, unscreened. All electrons are taken to have one mean free path λ, which isn't calculated. Correlations that make electrons heavier are left out.", "These are the figures of the magnetic order that is given, and can change much with that order."], "caution": "The crystal's structure or ground state is in some doubt; see the notes after the results.", "structure": {"cell": {"a": 12.541, "c": 6.249}, "sites": [["Ca", "4b", 0, 0.5, 0.25], ["Ca", "16k", 0.0838, 0.2125, 0], ["Sn", "4a", 0, 0, 0.25], ["Sn", "8h", 0.1564, 0.6564, 0]], "relaxed_in": "r²SCAN", "starting_structure": "a calculated one from the Alexandria database"}, "values": {"plasma_frequency_eV": 2.12, "rms_fermi_velocity_1e5_m_per_s": 2.74, "resistivity_times_mean_free_path_1e-16_ohm_m2": 42.9, "lowest_plasma_frequency_eV": 1.19, "highest_plasma_frequency_eV": 3.26, "resistivity_times_mean_free_path_along_best_axis_1e-16_ohm_m2": 25.4, "resistivity_times_mean_free_path_along_worst_axis_1e-16_ohm_m2": 65.5, "spin_polarisation_of_current_percent": -6}, "ground_state": {"method": "r²SCAN", "program": "dft", "energy_above_hull_meV_per_atom": 40, "magnetic_order": "ferromagnetic", "kind_of_order_is_decided_in_this_method": false}, "notes_on_the_results": {"notes": ["The plasma frequency is 1.19 eV in the ab plane and 3.26 along c, with a root mean square of 2.12.", "The resistivity times λ is 65.5 × 10⁻¹⁶ Ω m² in the ab plane and 25.4 along c, with a harmonic mean of 42.9.", "The mean plasma frequency is 1.45 eV for the majority spin and 1.54 eV for the minority spin, which add in squares. In these sums the two spins have 0.22 and 0.48 states per eV and atom, with root-mean-square velocities of 3.32 and 2.41 × 10⁵ m/s. With one relaxation time, the current's spin polarisation is 6%, in favour of the minority spin.", "The remaining notes are on the crystal's structure and ground state.", "Another structure of this formula, one from the Materials Project in space group I4/mcm too but with its atoms arranged differently, lies 34 meV per atom below the crystal.", "The magnetic order is undecided, since the lowest states are too close to rank with confidence. DFT often gives a metal weak moments that the real one lacks, so this one's may not be real."]}, "run_times": {"this_property": ["r²SCAN single point with band energies, 17 runs (16 atoms, 180 k-points, spin-polarised): from 50 s (bands at 26 k-points) to 4.7 min (bands at 1,056 k-points) on 16 vCPUs, summing to 43 min.", "BoltzTraP2, band interpolation and Boltzmann transport, 5 runs (16 atoms): from 6 s (15 bands, 78 irreducible k-points) to 41 s (15 bands, 2,112 irreducible k-points) on 4 vCPUs (AMD EPYC), summing to 71 s.", "BoltzTraP2, band interpolation and Boltzmann transport (16 atoms, 15 bands, 5,832 irreducible k-points): 2.6 min on 32 vCPUs (Intel Xeon).", "Together these used 13 vCPU-hours."]}}